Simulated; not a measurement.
{"formula": "FeSbSe", "space_group": "P2_1/c", "property": "point defect", "of": {"defect": "O on Se's site"}, "method": {"name": "r²SCAN supercell at one k-point, searched from several starting structures in PBEsol, corrected for its size, and set against HSE06's band edges", "program": "VASP 6.6.1, with our DFT code for the band edges and the permittivity, and pydefect 0.10.1 for the correction", "known_error": "This sort of defect wasn't checked systematically, but donors' levels deeper than 0.1 eV were 0.4 eV from measured ones on average, and anion vacancies' 0.6 eV; formation energies were 0.5 eV off for Schottky and Frenkel pairs, nearly all in halides, and a like calculation of neutral oxygen vacancies was 0.8 eV off."}, "notes": ["Charges from +2 to −2 were calculated, in a supercell of 72 atoms whose images lie 11.5 Å apart. There, at one mean-value k-point, away from Γ, VASP relaxed 18 defect structures with PBEsol, and then, with r²SCAN, the best at each charge that the defect held. A relaxation stops, often at its first step in the second functional, once it is predicted to gain under 4 meV more in the first or 8 meV in the second, and that gain is counted. One that runs out of steps may have up to 50 meV left. The size correction (after Kumagai and Oba) uses a static permittivity of 34 to 36 by axis.", "This method has missed carriers that trap themselves on low-spin Co in its oxides, so it may miss one on Fe here, and a level near a band edge may in truth be deeper."], "caution": "Some of these results are doubtful; see the notes after them.", "structure": {"cell": {"a": 6.205, "b": 6.099, "c": 6.211, "beta": 113.35}, "sites": [["Fe", "4e", 0.2096, 0.0089, 0.202], ["Sb", "4e", 0.3569, 0.638, 0.1248], ["Se", "4e", 0.1461, 0.1376, 0.8278]], "relaxed_in": "r²SCAN", "starting_structure": "a calculated one from the Materials Project"}, "values": {"host_band_gap_eV": 1.17, "stable_charges": null, "transition_levels": [{"charges": "+2/+1", "above_valence_band_eV": 0.65, "below_conduction_band_eV": 0.52}, {"charges": "+1/0", "above_valence_band_eV": null, "below_conduction_band_eV": null}], "formation_energy_with_fermi_level_at_valence_band_top_eV": {"+2": 0.54, "+1": 1.19, "0": null}, "formation_energy_with_fermi_level_in_mid_gap_eV": 1.71, "growth_for_these_energies": {"favours_the_defect": "most", "chemical_potentials_from_elements_at_0_K_eV": {"O": -2.87, "Se": -0.82}, "in_equilibrium_with": ["the phases into which the crystal would decompose, in its place", "elemental Fe", "elemental Sb", "solid Fe₃O₄ from the Materials Project"]}, "unpaired_electrons": {"+2": 2, "+1": 1}, "capture_of_a_carrier": {"charge_before": 1, "captures": "hole", "zero_phonon_line_eV": 0.64, "relaxation_energy_eV": 0.18, "mean_phonon_energy_meV": 25, "huang_rhys_factor": 7.2, "classical_barrier_to_nonradiative_capture_eV": 0.3, "emission_peak_if_radiative_eV": 0.46, "emission_width_at_300_K_eV": 0.24}}, "ground_state": {"method": "r²SCAN", "program": "our DFT code", "energy_above_hull_meV_per_atom": 137, "magnetic_order": "none"}, "notes_on_the_results": {"notes": ["Aligned by the mean electrostatic potential, HSE06's valence-band top lies 0.43 eV below r²SCAN's, and its conduction-band bottom 0.04 eV above r²SCAN's, whose gap is 0.69 eV with the supercell's settings. These values leave out spin–orbit coupling, which hardly changes the ground state's gap. Unless it is said below, a deep level stays put while those edges move, so its depth changes by that edge's shift.", "The level (+1/0) isn't given: a further electron may well be held like the one before it, but this method can't show how deeply. At a charge of −1 the electron has a wide orbital made of the band's own states, so that electron's energy is counted from the conduction-band bottom, and moves with it from r²SCAN to HSE06.", "At a charge of −1, with one unpaired electron, it has 2 Fe at 1.94 to 1.98 Å and 1 Sb at 2.44 Å, where Se had 3 Fe at 2.32 to 2.38 Å and 1 Sb at 2.73 Å (of which 1 Fe is now 2.87 Å away), and lies 0.4 Å off the site. At a charge of +1, with one unpaired electron and 48% of the atoms' spin on eight Fe, it has 2 Fe at 1.87 to 1.93 Å and 1 Sb at 2.55 Å, where Se had 3 Fe at 2.32 to 2.38 Å and 1 Sb at 2.73 Å (of which 1 Fe is now 2.89 Å away), and lies 0.4 Å off the site. At a charge of +2, with two unpaired electrons, it has 2 Fe at 1.87 Å and 1 Sb at 2.53 Å, where Se had 3 Fe at 2.32 to 2.38 Å and 1 Sb at 2.73 Å (of which 1 Fe is now 2.92 Å away), and lies 0.5 Å off the site.", "These energies put the crystal 137 meV per atom above its competing phases of other formulas, so it is taken as level with them, which narrows the chemical potentials' range or fixes them.", "At a charge of +1 the defect can capture a hole from the valence-band top, which frees 0.64 eV. The atoms then move, by 1.9 amu^½ Å in mass-weighted distance, and give 0.18 eV to phonons, so the emission peaks at 0.46 eV. Of that relaxation, 0.02 eV is the correction for the cell's size, mostly for the ions' polarisation beyond it. The motion and its forces are only those within the cell. By the forces that set off that motion, the phonons' mean energy is 25 meV, and so the Huang–Rhys factor is 7.2. That makes the band 0.16 eV wide at half its height in the cold, and 0.24 eV at 300 K. The two states' parabolas cross 0.30 eV up, which is the classical barrier to capture without light. Any error in HSE06's gap passes into these energies. Stiff modes rule the phonons' mean energy, so the Huang–Rhys factor is a lower bound. In our tests in GaN, this method's emission peaks were 0.15 to 0.9 eV too low.", "These further numbers aren't settled. By r²SCAN's own states, at +2, +1, 0, −1 and −2, (+1/−1) lies 0.20 eV below the conduction-band bottom, and (+1/0) lies 0.11 eV inside the conduction band. A carrier in a wide orbital is counted from its band edge there, and moves with it from r²SCAN to HSE06. The energy of so spread an electron depends on the cell. At its one k-point, the perfect crystal's lowest empty level lies 0.00 eV above the conduction-band bottom.", "Whether a charge more negative than 0 is stable isn't known, since that turns on an energy that this method can't give.", "These numbers aren't settled, and are only for information. The charges that came out stable are +2, +1 and −1. With the Fermi level at the valence-band top, the formation energy came out at 2.33 eV or less at a charge of 0, 3.12 eV at −1 and 4.96 eV at −2. A bound isn't a run's energy, but that of the next charge with a weakly bound carrier added. Counted from the valence-band top, the runs put the level (+1/−1) at 0.97 eV.", "O₂ is taken as no richer than at 1000 K and 1 bar, and all else is at 0 K. No growth is in equilibrium with so unstable a crystal. Its own atoms' chemical potentials are on average 0.14 eV higher than those that are used, and one element's may be several times that, which would shift the formation energies, but not the levels.", "Each charge's spin was chosen in PBEsol, at a k-point that splits degenerate levels, so a higher one may be the true one. An electron that might trap itself beside it wasn't sought. Only the nearest neighbours are listed, so longer bonds may be left out. HSE06 may make the gap of a non-magnetic compound of Fe far too wide, as it does pyrite's by over 1 eV, so levels may lie nearer one edge or both than is given. The edges' error also passes into the formation energies of charged states, and of those with a shallow or localised carrier.", "The remaining notes are on the crystal's structure and ground state.", "Without spin–orbit coupling, a narrow gap in r²SCAN of a compound of Sb, Te, Hg or Tl can be too wide as well as too narrow."]}, "run_times": {"this_property": ["Our DFT code, r²SCAN single point (12 atoms, 48 k-points): 12 s on 4 vCPUs (AMD EPYC).", "Our DFT code, HSE06 single point with band energies (12 atoms, 72 k-points, bands at 8 k-points): 4.6 min on 16 vCPUs (AMD EPYC).", "Our DFT code, HSE06 single point (12 atoms, 72 k-points): 1.9 min on 16 vCPUs (AMD EPYC).", "Our DFT code, r²SCAN single point with band energies (12 atoms, 96 k-points, bands at 4 k-points): 15 s on 4 vCPUs (AMD EPYC).", "Our DFT code, r²SCAN DFPT Γ-point phonons, permittivity and Born charges with their ground state (12 atoms, 180 k-points, further k-points of its own for the field's response): 4.6 min on 16 vCPUs (Intel Xeon).", "pydefect, finite-size charge corrections, 22 runs: 2 s each on 4 vCPUs, summing to 44 s.", "Its runs, timed or not, include those on the perfect crystal, and any on an element, but not those behind its hull of competing phases."]}}